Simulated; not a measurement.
{"formula": "CaSe", "space_group": "Fm-3m", "property": "an insulator's quasiparticle gap, as photoemission measures it", "method": {"name": "G₀W₀, starting from the crystal as relaxed in r²SCAN+rVV10", "program": "dft", "settings": {"start": "PBE"}, "as_run": ["G₀W₀ from PBE, by the DFT code, on the structure that r²SCAN+rVV10 relaxed in the DFT code, with the screening's full dependence on frequency and without spin–orbit coupling or phonons."], "by_quantity": ["band gap, least direct gap: G₀W₀ from PBE"], "in_general": "One step of many-body perturbation theory corrects a starting functional's band edges for screened exchange and correlation. Excitons, phonons and spin–orbit coupling, which usually lower absorption edges, are left out. Started from r²SCAN it averaged 0.1 eV above 24 simple solids' measured gaps, and started from HSE06 0.3, scattering by 0.2. From r²SCAN, shallow filled d levels left gaps too narrow, by 1.4 eV in CuCl and 0.5 in ZnO, probably partly because our basis is incomplete. The DFT code calculates the quasiparticle levels. Our own scripts extrapolate them in plane waves and k-points, interpolate the corrections onto the crystal's denser bands, and for heavy atoms may estimate spin–orbit coupling from its effect in r²SCAN.", "caveats": ["One step of GW depends on its start. From PBE it usually leaves gaps too narrow, most with shallow filled d levels, or where it more than doubles PBE's gap."]}, "notes": ["G₀W₀ from PBE, by the DFT code, on the structure that r²SCAN+rVV10 relaxed in the DFT code, with the screening's full dependence on frequency and without spin–orbit coupling or phonons."], "structure": {"cell": {"a": 5.909}, "sites": [["Ca", "4a", 0, 0, 0], ["Se", "4b", 0.5, 0.5, 0.5]], "relaxed_in": "r²SCAN+rVV10", "starting_structure": "a measured one from the Crystallography Open Database"}, "values": {"band_gap_by_G₀W₀_from_PBE_in_eV": 3.8, "least_direct_gap_by_G₀W₀_from_PBE_in_eV": 4.74, "excess_of_the_least_direct_gap_over_the_band_gap_by_G₀W₀_from_PBE_in_eV": 0.93}, "notes_on_the_results": {"notes": ["Band gap by G₀W₀: 3.80 eV, indirect, from Γ to X. The least direct gap is 4.74 eV, at Γ.", "In PBE, G₀W₀'s two edge states lie 2.02 eV apart. With bare exact exchange in place of PBE's exchange and correlation they would lie 9.3 eV apart, so screening takes back 5.5 eV. The quasiparticles' weights Z are 0.78 at the top and 0.80 at the bottom.", "Convergence: 128 k-points, with the screening and the empty bands cut off at 100 eV, give an unconverged 3.59 eV. Extrapolating the mesh, from 64 and 128 points, changes that by +0.04 eV. Extrapolating the basis, by runs with harder PAW files and cutoffs of up to 600 eV on a coarser mesh, changes it by +0.17 eV. The numerical error is about ±0.06 eV, mostly from the basis.", "Spin–orbit coupling narrows r²SCAN's gap by 0.13 eV."], "on_the_method": {"caveats": ["The numerical error is about ±0.06 eV, mostly from the basis."], "uncertainty_of_the_calculation": {"band gap": "0.06 eV"}}}, "run_times": {"this_calculation": ["G₀W₀@PBE quasiparticle energies with their ground state, 6 runs (2 atoms): from 2 s (2×2×2 k-mesh, 130 bands, 100 eV screening cutoff) to 2.1 min (2×2×2 k-mesh, 1,734 bands, 600 eV screening cutoff) on 4 vCPUs (AMD EPYC), summing to 3.2 min.", "r²SCAN single point, 2 runs (2 atoms): 1 s (6×6×6 k-mesh) and 1 s (9×9×9 k-mesh) on 4 vCPUs (Intel Xeon 6975P-C).", "r²SCAN single point with band energies, 2 runs (2 atoms, 6×6×6 k-mesh): 1 s (bands at 46 k-points) and 1 s (bands at 6 k-points) on 4 vCPUs.", "r²SCAN+SOC single point with band energies (2 atoms, 6×6×6 k-mesh, with a search for the band edges over many further k-points): 8 s on 4 vCPUs (Intel Xeon).", "Together these used 14 vCPU-minutes."]}}